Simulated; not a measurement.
{"material": "Cu on N-terminated diamond(111)", "family": "contacts to diamond", "design": {"semiconductor": "diamond", "face": "(111)", "contact": "Cu", "termination": "N"}, "name": "Cu on N-terminated diamond(111)", "semiconductor": "diamond", "semiconductor_face": "(111)", "contact": "Cu", "contact_structure": "fcc", "contact_space_group": "Fm-3m", "spin": "none, so any magnetic order is left out", "terminating_element": "N", "segregated_element": null, "method": "Periodic cells of alternating semiconductor and contact, each with two interfaces and its own orientation of the contact, which takes the strain. The learned potential PET-MAD chose each cell's endings and arrangement. Our DFT code then relaxed all but the semiconductor's middle in r²SCAN (PAW, 480 eV). A barrier joins r²SCAN's Fermi level to the bulk's HSE06 band edges through the electrostatic potential in that middle, with spin–orbit coupling in the valence edge. It and the interface energy are means of the cell's two interfaces. The interface energy is against the bulk semiconductor and the strained contact, whose strain energy is the learned potential's, at the chemical potentials given, which are in the middle of any range that is left free, and against the pure element for any added atoms. That with no reservoir has each cell at the potentials that favour it least, of those that the two crystals allow. A relaxation has settled once its forces are under 0.12 eV/Å and the next step promises under 0.03 eV, or once they are under 0.35 eV/Å and two steps have gained under 0.03 eV.", "check_against_measurements": {"summary": "This method failed its comparison with measurements on such contacts. Against published hole barriers of 38 contacts on bare or terminated diamond, it was 0.62 eV off (root mean square), and 0.31 eV too high on average. The difference between two contacts or terminations was 0.66 eV off, which ties with the 0.67 eV of predicting none. Compounds and interface energies are unchecked. That comparison came before terminated faces were made to keep their order, and a rerun of most of those cases was no better. The calculated gap is 5.30 eV, against a measured 5.47 (as quoted by Baumann and Nemanich, Journal of Applied Physics 83, 2072, 1998). So these values are this method's, and aren't known to be a real contact's.", "properties": {}}, "notes": ["every interface is clean and at 0 K; the search lets the outer 3 to 4 Å of each crystal mix, which for a reactive metal can take up most or all of the contact, as that may be only 11 Å thick", "the search is short and can miss the lowest arrangement, and the barriers have no image lowering or band bending", "the k-mesh is shifted to leave out the zone's centre, so states at a band's very edge aren't sampled; a negative barrier means that the Fermi level lies in the band, and its size is rough", "VASP supplied the band edges' small steps from the k-mesh to the true extrema, and the spin–orbit shift", "each face has one terminating atom for each of its outer atoms, and the search favoured arrangements that keep that layer on it under the contact"], "caution": "Some of these results are doubtful; see the notes after them.", "electron_barrier_eV": 0.87, "hole_barrier_eV": 4.43, "hse06_band_gap_eV": 5.3, "interface_energy_J_per_m2": 4.59, "interface_energy_with_no_reservoir_J_per_m2": 4.59, "values_are": "means over the cells", "cells_without_a_result": 0, "barrier_standard_error_eV": 0.12, "barrier_standard_error_is": "from the difference between a cell's two interfaces", "chemical_potentials_against_the_elements_eV": {"C": 0.0, "Cu": 0.0}, "cells": [{"contact_face": "(111)", "contact_strains_percent": [-0.4, -0.4], "area_angstrom2": 22.0, "formula": "C64Cu28N8", "electron_barrier_eV": 0.87, "hole_barrier_eV": 4.42, "interface_energy_J_per_m2": 4.45, "rough_electron_barriers_at_the_semiconductors_upper_and_lower_faces_from_the_field_in_its_middle_eV": [0.71, 1.04], "k_mesh": [6, 6, 1], "largest_force_eV_per_angstrom": 0.271, "relaxation_settled": true, "thickest_mixed_layer_angstrom": 0.0, "contact_atoms": 28, "contact_atoms_over_3.6_angstrom_from_the_semiconductors": 28, "structure_from_the_learned_potential": {"lattice_angstrom": [[5.035, 0.0, 0.0], [-2.518, 4.361, 0.0], [-0.005, 0.005, 33.843]], "species": ["Cu", "Cu", "Cu", "Cu", "Cu", "Cu", "Cu", "Cu", "N", "N", "N", "N", "C", "C", "C", "C", "C", "C", "C", "C", "C", "C", "C", "C", "C", "C", "C", "C", "C", "C", "C", "C", "C", "C", "C", "C", "C", "C", "C", "C", "C", "C", "C", "C", "C", "C", "C", "C", "C", "C", "C", "C", "C", "C", "C", "C", "C", "C", "C", "C", "C", "C", "C", "C", "C", "C", "C", "C", "C", "C", "C", "C", "C", "C", "C", "C", "N", "N", "N", "N", "Cu", "Cu", "Cu", "Cu", "Cu", "Cu", "Cu", "Cu", "Cu", "Cu", "Cu", "Cu", "Cu", "Cu", "Cu", "Cu", "Cu", "Cu", "Cu", "Cu"], "cartesian_positions_angstrom": [[0.0, 4.358, -12.777], [3.777, 2.178, -12.778], [2.518, 4.358, -12.778], [1.259, 2.178, -12.778], [3.776, 0.726, -10.759], [-0.0, 2.907, -10.757], [1.259, 0.726, -10.758], [2.518, 2.907, -10.759], [3.774, 0.727, -8.472], [-0.004, 2.908, -8.463], [1.25, 0.724, -8.471], [2.515, 2.909, -8.477], [2.512, 1.453, -7.943], [-0.004, 1.453, -7.946], [-1.264, 3.633, -7.941], [1.258, 3.634, -7.942], [-1.264, 3.634, -6.419], [-0.003, 1.45, -6.421], [2.514, 1.455, -6.416], [1.26, 3.633, -6.415], [1.255, 2.18, -5.907], [5.035, -0.0, -5.901], [-1.26, 2.182, -5.907], [2.515, -0.0, -5.91], [-0.004, 4.36, -4.364], [1.255, 2.183, -4.364], [-1.258, 2.184, -4.365], [0.002, 0.003, -4.364], [1.255, 0.729, -3.849], [-0.002, 2.906, -3.848], [3.778, 0.728, -3.856], [2.518, 2.911, -3.857], [1.259, 0.727, -2.313], [0.0, 2.907, -2.313], [3.777, 0.727, -2.313], [2.518, 2.907, -2.313], [2.518, 1.454, -1.799], [1.259, 3.634, -1.799], [0.0, 1.454, -1.799], [-1.259, 3.634, -1.799], [2.518, 1.454, -0.257], [1.259, 3.634, -0.257], [0.0, 1.454, -0.257], [-1.259, 3.634, -0.257], [-1.259, 2.18, 0.257], [-2.518, 4.361, 0.257], [1.259, 2.18, 0.257], [0.0, 4.361, 0.257], [-1.259, 2.18, 1.799], [-2.518, 4.361, 1.799], [1.259, 2.18, 1.799], [0.0, 4.361, 1.799], [0.0, 2.907, 2.313], [1.259, 0.727, 2.313], [2.518, 2.907, 2.313], [3.777, 0.727, 2.313], [0.003, 2.906, 3.851], [1.259, 0.725, 3.849], [2.516, 2.905, 3.852], [3.775, 0.725, 3.854], [2.518, 1.451, 4.36], [-1.256, 3.631, 4.363], [-0.001, 1.452, 4.358], [1.259, 3.634, 4.361], [2.516, 1.453, 5.903], [-1.258, 3.632, 5.904], [1.257, 3.632, 5.905], [0.0, 1.453, 5.901], [-1.258, 2.179, 6.413], [5.036, -0.001, 6.41], [-0.002, 4.359, 6.415], [1.256, 2.179, 6.417], [1.253, 2.181, 7.94], [3.772, 2.184, 7.943], [-0.001, 4.362, 7.941], [-2.523, 4.364, 7.939], [-0.004, 2.908, 8.473], [1.254, 0.728, 8.471], [2.508, 2.91, 8.468], [3.773, 0.73, 8.472], [-0.002, 2.907, 10.756], [2.515, 2.907, 10.755], [1.256, 0.726, 10.756], [3.774, 0.726, 10.756], [-1.26, 3.633, 12.777], [-0.001, 1.452, 12.777], [1.258, 3.633, 12.777], [2.517, 1.452, 12.777], [-1.261, 2.181, 14.848], [-0.002, 0.0, 14.848], [1.257, 2.181, 14.848], [2.516, 0.0, 14.848], [2.515, 2.909, 16.922], [3.774, 0.728, 16.922], [-0.003, 2.909, 16.922], [1.256, 0.728, 16.922], [1.255, 3.636, 18.995], [2.514, 1.456, 18.996], [-1.263, 3.636, 18.995], [-0.004, 1.456, 18.995]]}, "structure_relaxed_in_r2scan": {"lattice_angstrom": [[5.035, 0.0, 0.0], [-2.518, 4.361, 0.0], [0.014, -0.006, 35.706]], "species": ["Cu", "Cu", "Cu", "Cu", "Cu", "Cu", "Cu", "Cu", "N", "N", "N", "N", "C", "C", "C", "C", "C", "C", "C", "C", "C", "C", "C", "C", "C", "C", "C", "C", "C", "C", "C", "C", "C", "C", "C", "C", "C", "C", "C", "C", "C", "C", "C", "C", "C", "C", "C", "C", "C", "C", "C", "C", "C", "C", "C", "C", "C", "C", "C", "C", "C", "C", "C", "C", "C", "C", "C", "C", "C", "C", "C", "C", "C", "C", "C", "C", "N", "N", "N", "N", "Cu", "Cu", "Cu", "Cu", "Cu", "Cu", "Cu", "Cu", "Cu", "Cu", "Cu", "Cu", "Cu", "Cu", "Cu", "Cu", "Cu", "Cu", "Cu", "Cu"], "cartesian_positions_angstrom": [[0.009, 4.354, -13.959], [3.785, 2.174, -13.959], [2.526, 4.354, -13.959], [1.268, 2.174, -13.959], [3.779, 0.724, -11.917], [0.002, 2.904, -11.917], [1.261, 0.724, -11.917], [2.52, 2.904, -11.917], [3.778, 0.726, -8.465], [0.0, 2.902, -8.464], [1.259, 0.725, -8.469], [2.519, 2.903, -8.464], [2.518, 1.448, -7.966], [0.002, 1.449, -7.97], [-1.258, 3.634, -7.967], [1.259, 3.633, -7.967], [-1.258, 3.631, -6.421], [-0.001, 1.452, -6.425], [2.521, 1.452, -6.421], [1.259, 3.634, -6.422], [1.259, 2.178, -5.915], [5.036, -0.002, -5.913], [-1.258, 2.179, -5.91], [2.518, -0.001, -5.915], [-0.003, 4.36, -4.373], [1.257, 2.178, -4.371], [-1.258, 2.178, -4.369], [-0.0, 0.001, -4.369], [1.259, 0.728, -3.852], [-0.001, 2.906, -3.856], [3.773, 0.726, -3.853], [2.517, 2.904, -3.858], [1.259, 0.727, -2.313], [0.0, 2.907, -2.313], [3.777, 0.727, -2.313], [2.518, 2.907, -2.313], [2.518, 1.454, -1.799], [1.259, 3.634, -1.799], [0.0, 1.454, -1.799], [-1.259, 3.634, -1.799], [2.518, 1.454, -0.257], [1.259, 3.634, -0.257], [0.0, 1.454, -0.257], [-1.259, 3.634, -0.257], [-1.259, 2.18, 0.257], [-2.518, 4.361, 0.257], [1.259, 2.18, 0.257], [0.0, 4.361, 0.257], [-1.259, 2.18, 1.799], [-2.518, 4.361, 1.799], [1.259, 2.18, 1.799], [0.0, 4.361, 1.799], [0.0, 2.907, 2.313], [1.259, 0.727, 2.313], [2.518, 2.907, 2.313], [3.777, 0.727, 2.313], [-0.002, 2.91, 3.853], [1.261, 0.729, 3.852], [2.516, 2.906, 3.853], [3.778, 0.725, 3.852], [2.521, 1.452, 4.365], [-1.262, 3.636, 4.369], [0.0, 1.455, 4.366], [1.258, 3.634, 4.369], [2.52, 1.453, 5.905], [-1.26, 3.634, 5.91], [1.259, 3.634, 5.91], [0.0, 1.455, 5.908], [-1.258, 2.182, 6.417], [5.036, 0.001, 6.415], [-0.002, 4.361, 6.417], [1.261, 2.179, 6.421], [1.263, 2.18, 7.962], [3.78, 2.18, 7.958], [0.002, 4.355, 7.958], [-2.515, 4.359, 7.956], [0.006, 2.903, 8.457], [1.263, 0.727, 8.449], [2.52, 2.905, 8.456], [3.778, 0.724, 8.457], [0.001, 2.906, 11.479], [2.519, 2.906, 11.48], [1.26, 0.726, 11.479], [3.778, 0.726, 11.48], [-1.258, 3.634, 13.508], [0.001, 1.453, 13.508], [1.26, 3.634, 13.508], [2.518, 1.453, 13.508], [-1.247, 2.174, 15.56], [0.012, -0.007, 15.56], [1.271, 2.174, 15.56], [2.53, -0.007, 15.56], [2.53, 2.9, 17.622], [3.789, 0.72, 17.622], [0.012, 2.9, 17.622], [1.271, 0.72, 17.622], [1.275, 3.625, 19.686], [2.534, 1.444, 19.686], [-1.243, 3.625, 19.686], [0.016, 1.444, 19.686]]}}, {"contact_face": "(111)", "contact_strains_percent": [-0.4, -0.4], "area_angstrom2": 22.0, "formula": "C64Cu28N8", "electron_barrier_eV": 0.82, "hole_barrier_eV": 4.48, "interface_energy_J_per_m2": 4.45, "rough_electron_barriers_at_the_semiconductors_upper_and_lower_faces_from_the_field_in_its_middle_eV": [0.63, 1.0], "k_mesh": [6, 6, 1], "largest_force_eV_per_angstrom": 0.257, "relaxation_settled": true, "thickest_mixed_layer_angstrom": 0.0, "contact_atoms": 28, "contact_atoms_over_3.6_angstrom_from_the_semiconductors": 28, "structure_from_the_learned_potential": {"lattice_angstrom": [[5.035, 0.0, 0.0], [-2.518, 4.361, 0.0], [-0.004, -0.019, 33.833]], "species": ["Cu", "Cu", "Cu", "Cu", "Cu", "Cu", "Cu", "Cu", "N", "N", "N", "N", "C", "C", "C", "C", "C", "C", "C", "C", "C", "C", "C", "C", "C", "C", "C", "C", "C", "C", "C", "C", "C", "C", "C", "C", "C", "C", "C", "C", "C", "C", "C", "C", "C", "C", "C", "C", "C", "C", "C", "C", "C", "C", "C", "C", "C", "C", "C", "C", "C", "C", "C", "C", "C", "C", "C", "C", "C", "C", "C", "C", "C", "C", "C", "C", "N", "N", "N", "N", "Cu", "Cu", "Cu", "Cu", "Cu", "Cu", "Cu", "Cu", "Cu", "Cu", "Cu", "Cu", "Cu", "Cu", "Cu", "Cu", "Cu", "Cu", "Cu", "Cu"], "cartesian_positions_angstrom": [[2.517, 1.458, -12.774], [-0.001, 1.458, -12.774], [-1.26, 3.639, -12.774], [1.258, 3.639, -12.774], [1.259, 0.732, -10.755], [3.776, 0.732, -10.755], [2.518, 2.912, -10.755], [0.0, 2.912, -10.755], [1.252, 0.732, -8.466], [2.516, 2.911, -8.471], [3.77, 0.728, -8.47], [-0.004, 2.906, -8.469], [1.256, 3.636, -7.937], [-1.261, 3.638, -7.94], [-0.009, 1.456, -7.938], [2.514, 1.459, -7.94], [1.254, 3.633, -6.418], [-1.264, 3.636, -6.416], [2.516, 1.452, -6.414], [-0.009, 1.458, -6.415], [-1.265, 2.185, -5.904], [1.255, 2.182, -5.907], [-2.526, 4.363, -5.905], [2.516, -0.004, -5.903], [-1.261, 2.183, -4.359], [1.257, 2.178, -4.361], [2.514, 4.362, -4.36], [-0.002, 4.358, -4.359], [1.256, 0.725, -3.852], [0.0, 2.905, -3.845], [3.774, 0.727, -3.848], [2.514, 2.909, -3.85], [1.259, 0.727, -2.313], [0.0, 2.907, -2.313], [3.777, 0.727, -2.313], [2.518, 2.907, -2.313], [2.518, 1.454, -1.799], [1.259, 3.634, -1.799], [0.0, 1.454, -1.799], [-1.259, 3.634, -1.799], [2.518, 1.454, -0.257], [1.259, 3.634, -0.257], [0.0, 1.454, -0.257], [-1.259, 3.634, -0.257], [-1.259, 2.18, 0.257], [-2.518, 4.361, 0.257], [1.259, 2.18, 0.257], [0.0, 4.361, 0.257], [-1.259, 2.18, 1.799], [-2.518, 4.361, 1.799], [1.259, 2.18, 1.799], [0.0, 4.361, 1.799], [0.0, 2.907, 2.313], [1.259, 0.727, 2.313], [2.518, 2.907, 2.313], [3.777, 0.727, 2.313], [0.004, 2.908, 3.85], [1.26, 0.728, 3.851], [2.518, 2.906, 3.848], [3.775, 0.724, 3.85], [-0.002, 1.452, 4.36], [2.52, 1.454, 4.363], [1.263, 3.633, 4.363], [-1.258, 3.632, 4.358], [0.002, 1.452, 5.905], [2.519, 1.447, 5.91], [1.261, 3.631, 5.911], [-1.256, 3.631, 5.903], [1.26, 2.175, 6.413], [0.004, -0.003, 6.413], [-1.258, 2.18, 6.411], [2.519, -0.006, 6.414], [-1.26, 2.182, 7.937], [1.258, 2.182, 7.936], [0.004, 0.003, 7.938], [2.516, -0.002, 7.936], [2.514, 2.912, 8.464], [-0.002, 2.909, 8.469], [3.774, 0.726, 8.462], [1.26, 0.73, 8.468], [2.517, 2.907, 10.748], [-0.001, 2.907, 10.749], [3.776, 0.726, 10.748], [1.258, 0.727, 10.748], [-1.261, 2.178, 12.769], [1.256, 2.178, 12.769], [-0.002, -0.002, 12.769], [2.515, -0.002, 12.769], [-0.003, 1.449, 14.84], [-1.262, 3.629, 14.84], [2.514, 1.449, 14.84], [1.256, 3.629, 14.84], [3.773, 0.719, 16.914], [2.514, 2.899, 16.914], [1.255, 0.719, 16.914], [-0.004, 2.899, 16.914], [2.514, -0.011, 18.988], [1.255, 2.169, 18.988], [-0.004, -0.011, 18.988], [-1.263, 2.169, 18.988]]}, "structure_relaxed_in_r2scan": {"lattice_angstrom": [[5.035, 0.0, 0.0], [-2.518, 4.361, 0.0], [-0.047, 0.04, 35.64]], "species": ["Cu", "Cu", "Cu", "Cu", "Cu", "Cu", "Cu", "Cu", "N", "N", "N", "N", "C", "C", "C", "C", "C", "C", "C", "C", "C", "C", "C", "C", "C", "C", "C", "C", "C", "C", "C", "C", "C", "C", "C", "C", "C", "C", "C", "C", "C", "C", "C", "C", "C", "C", "C", "C", "C", "C", "C", "C", "C", "C", "C", "C", "C", "C", "C", "C", "C", "C", "C", "C", "C", "C", "C", "C", "C", "C", "C", "C", "C", "C", "C", "C", "N", "N", "N", "N", "Cu", "Cu", "Cu", "Cu", "Cu", "Cu", "Cu", "Cu", "Cu", "Cu", "Cu", "Cu", "Cu", "Cu", "Cu", "Cu", "Cu", "Cu", "Cu", "Cu"], "cartesian_positions_angstrom": [[2.533, 1.434, -13.959], [0.015, 1.434, -13.959], [-1.244, 3.614, -13.959], [1.274, 3.614, -13.959], [1.28, 0.703, -11.916], [3.798, 0.703, -11.916], [2.539, 2.884, -11.916], [0.022, 2.884, -11.916], [1.264, 0.723, -8.473], [2.516, 2.908, -8.466], [3.774, 0.73, -8.462], [0.001, 2.903, -8.472], [1.257, 3.635, -7.968], [-1.257, 3.632, -7.971], [0.006, 1.448, -7.97], [2.514, 1.456, -7.968], [1.26, 3.632, -6.423], [-1.258, 3.632, -6.424], [2.518, 1.453, -6.422], [0.001, 1.453, -6.423], [-1.258, 2.179, -5.914], [1.259, 2.181, -5.908], [-2.518, 4.36, -5.914], [2.519, -0.002, -5.912], [-1.257, 2.176, -4.373], [1.259, 2.176, -4.364], [2.519, 4.357, -4.371], [0.002, 4.354, -4.368], [1.26, 0.721, -3.856], [-0.001, 2.901, -3.853], [3.778, 0.723, -3.854], [2.52, 2.903, -3.856], [1.259, 0.727, -2.313], [0.0, 2.907, -2.313], [3.777, 0.727, -2.313], [2.518, 2.907, -2.313], [2.518, 1.454, -1.799], [1.259, 3.634, -1.799], [0.0, 1.454, -1.799], [-1.259, 3.634, -1.799], [2.518, 1.454, -0.257], [1.259, 3.634, -0.257], [0.0, 1.454, -0.257], [-1.259, 3.634, -0.257], [-1.259, 2.18, 0.257], [-2.518, 4.361, 0.257], [1.259, 2.18, 0.257], [0.0, 4.361, 0.257], [-1.259, 2.18, 1.799], [-2.518, 4.361, 1.799], [1.259, 2.18, 1.799], [0.0, 4.361, 1.799], [0.0, 2.907, 2.313], [1.259, 0.727, 2.313], [2.518, 2.907, 2.313], [3.777, 0.727, 2.313], [0.003, 2.909, 3.85], [1.261, 0.729, 3.851], [2.52, 2.909, 3.849], [3.779, 0.728, 3.852], [0.002, 1.456, 4.365], [2.52, 1.456, 4.365], [1.262, 3.634, 4.364], [-1.257, 3.635, 4.364], [-0.001, 1.459, 5.902], [2.518, 1.459, 5.904], [1.257, 3.639, 5.903], [-1.263, 3.638, 5.903], [1.257, 2.184, 6.409], [-0.003, 0.008, 6.414], [-1.258, 2.184, 6.412], [2.515, 0.005, 6.415], [-1.258, 2.184, 7.953], [1.259, 2.184, 7.95], [-0.002, 0.004, 7.954], [2.517, 0.004, 7.955], [2.519, 2.912, 8.455], [-0.0, 2.913, 8.451], [3.774, 0.73, 8.448], [1.258, 0.729, 8.45], [2.508, 2.913, 11.421], [-0.009, 2.913, 11.421], [3.767, 0.732, 11.421], [1.25, 0.732, 11.421], [-1.269, 2.187, 13.446], [1.248, 2.187, 13.446], [-0.01, 0.007, 13.446], [2.507, 0.007, 13.446], [-0.022, 1.467, 15.496], [-1.281, 3.648, 15.496], [2.496, 1.467, 15.496], [1.237, 3.648, 15.496], [3.755, 0.74, 17.556], [2.496, 2.921, 17.556], [1.237, 0.74, 17.556], [-0.022, 2.921, 17.556], [2.492, 0.016, 19.62], [1.233, 2.196, 19.62], [-0.026, 0.016, 19.62], [-1.284, 2.196, 19.62]]}}, {"contact_face": "(111)", "contact_strains_percent": [-0.4, -0.4], "area_angstrom2": 38.4, "formula": "C112Cu49N14", "electron_barrier_eV": 0.92, "hole_barrier_eV": 4.38, "interface_energy_J_per_m2": 4.87, "rough_electron_barriers_at_the_semiconductors_upper_and_lower_faces_from_the_field_in_its_middle_eV": [0.68, 1.16], "k_mesh": [6, 6, 1], "largest_force_eV_per_angstrom": 0.233, "relaxation_settled": false, "thickest_mixed_layer_angstrom": 0.0, "contact_atoms": 49, "contact_atoms_over_3.6_angstrom_from_the_semiconductors": 49, "structure_from_the_learned_potential": {"lattice_angstrom": [[-1.259, 6.541, 0.0], [-5.035, -4.361, 0.0], [1.291, 4.728, 34.098]], "species": ["Cu", "Cu", "Cu", "Cu", "Cu", "Cu", "Cu", "Cu", "Cu", "Cu", "Cu", "Cu", "Cu", "Cu", "N", "N", "N", "N", "N", "N", "N", "C", "C", "C", "C", "C", "C", "C", "C", "C", "C", "C", "C", "C", "C", "C", "C", "C", "C", "C", "C", "C", "C", "C", "C", "C", "C", "C", "C", "C", "C", "C", "C", "C", "C", "C", "C", "C", "C", "C", "C", "C", "C", "C", "C", "C", "C", "C", "C", "C", "C", "C", "C", "C", "C", "C", "C", "C", "C", "C", "C", "C", "C", "C", "C", "C", "C", "C", "C", "C", "C", "C", "C", "C", "C", "C", "C", "C", "C", "C", "C", "C", "C", "C", "C", "C", "C", "C", "C", "C", "C", "C", "C", "C", "C", "C", "C", "C", "C", "C", "C", "C", "C", "C", "C", "C", "C", "C", "C", "C", "C", "C", "C", "N", "N", "N", "N", "N", "N", "N", "Cu", "Cu", "Cu", "Cu", "Cu", "Cu", "Cu", "Cu", "Cu", "Cu", "Cu", "Cu", "Cu", "Cu", "Cu", "Cu", "Cu", "Cu", "Cu", "Cu", "Cu", "Cu", "Cu", "Cu", "Cu", "Cu", "Cu", "Cu", "Cu", "Cu", "Cu", "Cu", "Cu", "Cu", "Cu"], "cartesian_positions_angstrom": [[-0.794, 0.662, -12.934], [-5.583, -1.179, -12.926], [-2.841, 2.162, -12.913], [-3.17, -0.281, -12.901], [-3.549, -2.7, -12.897], [-2.475, 4.69, -12.879], [-5.15, 1.308, -12.865], [-2.525, -1.462, -10.841], [-3.774, 0.76, -10.832], [-1.255, 5.083, -10.812], [-5.058, 2.865, -10.789], [-2.48, 2.959, -10.766], [-4.984, -1.482, -10.721], [-1.303, 0.74, -10.693], [-2.511, 2.907, -8.467], [-1.254, 0.728, -8.47], [-5.029, -1.456, -8.467], [-2.517, -1.453, -8.471], [-1.255, 5.084, -8.466], [-3.776, 0.725, -8.465], [-5.035, 2.906, -8.465], [-5.03, -2.906, -7.939], [-2.519, 1.451, -7.946], [-1.254, 3.635, -7.941], [-3.77, -0.726, -7.944], [-1.258, -0.731, -7.946], [-5.033, 1.453, -7.947], [-3.772, 3.637, -7.946], [-1.25, 3.633, -6.415], [-5.034, -2.909, -6.414], [-2.516, 1.455, -6.421], [-3.771, -0.728, -6.419], [-3.774, 3.636, -6.419], [-1.254, -0.727, -6.42], [-5.036, 1.453, -6.421], [-1.257, 2.179, -5.903], [-3.773, -2.181, -5.904], [-5.027, -0.0, -5.905], [-2.513, 4.36, -5.908], [-2.513, 0.001, -5.905], [-3.775, 2.182, -5.906], [-5.034, -4.362, -5.902], [-5.031, -0.0, -4.361], [-1.258, 2.182, -4.361], [-1.254, 6.543, -4.36], [-3.773, -2.18, -4.361], [-2.513, 4.363, -4.362], [-2.514, 0.0, -4.36], [-3.775, 2.177, -4.36], [-5.032, -1.455, -3.853], [-1.255, 5.087, -3.85], [-3.772, 0.726, -3.855], [-5.03, 2.908, -3.852], [-1.255, 0.728, -3.849], [-2.519, 2.909, -3.852], [-2.514, -1.452, -3.854], [-5.036, -1.454, -2.313], [-1.259, 5.088, -2.313], [-3.777, 0.727, -2.313], [-5.036, 2.907, -2.313], [-1.259, 0.727, -2.313], [-2.518, 2.907, -2.313], [-2.518, -1.454, -2.313], [-3.777, -0.727, -1.799], [-5.036, 1.454, -1.799], [-2.518, 1.454, -1.799], [-3.777, 3.634, -1.799], [-5.036, -2.907, -1.799], [-1.259, 3.634, -1.799], [-1.259, -0.727, -1.799], [-3.777, -0.727, -0.257], [-5.036, 1.454, -0.257], [-2.518, 1.454, -0.257], [-3.777, 3.634, -0.257], [-5.036, -2.907, -0.257], [-1.259, 3.634, -0.257], [-1.259, -0.727, -0.257], [-2.518, 0.0, 0.257], [-3.777, 2.18, 0.257], [-1.259, 2.18, 0.257], [-2.518, 4.361, 0.257], [-3.777, -2.18, 0.257], [-5.036, 0.0, 0.257], [-1.259, 6.541, 0.257], [-2.518, 0.0, 1.799], [-3.777, 2.18, 1.799], [-1.259, 2.18, 1.799], [-2.518, 4.361, 1.799], [-3.777, -2.18, 1.799], [-5.036, 0.0, 1.799], [-1.259, 6.541, 1.799], [-1.259, 0.727, 2.313], [-2.518, 2.907, 2.313], [-5.036, -1.454, 2.313], [-1.259, 5.088, 2.313], [-2.518, -1.454, 2.313], [-3.777, 0.727, 2.313], [-5.036, 2.907, 2.313], [-1.261, 0.723, 3.851], [-2.519, 2.905, 3.853], [-5.035, -1.457, 3.854], [-1.257, 5.084, 3.853], [-2.519, -1.454, 3.853], [-3.776, 0.722, 3.851], [-5.037, 2.904, 3.853], [-2.518, 1.451, 4.363], [-3.778, -0.729, 4.365], [-5.032, 1.451, 4.365], [-1.259, 3.629, 4.363], [-1.258, -0.729, 4.361], [-5.038, -2.911, 4.361], [-3.777, 3.632, 4.362], [-5.036, 1.454, 5.909], [-3.779, -0.728, 5.908], [-1.259, 3.63, 5.906], [-3.78, 3.632, 5.906], [-2.518, 1.454, 5.908], [-5.042, -2.908, 5.906], [-1.26, -0.731, 5.903], [-3.776, 2.18, 6.421], [-2.517, -0.003, 6.415], [-1.262, 2.18, 6.422], [-5.038, 0.0, 6.421], [-2.52, 4.358, 6.419], [-6.298, 2.178, 6.418], [-3.78, -2.182, 6.42], [-3.776, 2.182, 7.946], [-1.263, 2.186, 7.949], [-5.034, 0.0, 7.949], [-2.52, 0.003, 7.943], [-5.034, -4.359, 7.945], [-2.519, 4.359, 7.947], [-3.781, -2.183, 7.946], [-5.038, 2.906, 8.476], [-3.776, 0.728, 8.477], [-2.523, 2.91, 8.48], [-1.26, 0.73, 8.476], [-5.037, -1.454, 8.471], [-1.263, 5.088, 8.476], [-2.526, -1.453, 8.472], [-1.211, 0.735, 10.706], [-1.292, 5.041, 10.732], [-2.556, -1.408, 10.737], [-3.76, 0.753, 10.812], [-5.026, 2.869, 10.816], [-2.538, 2.918, 10.826], [-5.027, -1.456, 10.847], [-3.696, 2.174, 12.871], [-4.036, -0.357, 12.888], [-1.332, 3.128, 12.893], [-4.438, -2.788, 12.901], [-3.272, 4.63, 12.921], [-6.002, 1.299, 12.925], [-1.761, 0.601, 12.933], [-5.484, -0.106, 14.962], [-3.162, 0.824, 14.973], [-5.122, 2.396, 14.977], [-0.814, 1.762, 14.969], [-2.783, 3.307, 14.972], [-3.503, -1.667, 14.967], [-1.168, -0.732, 14.984], [-4.59, 1.034, 17.051], [-2.25, 1.965, 17.051], [-4.226, 3.531, 17.053], [-4.948, -1.456, 17.043], [-1.89, 4.458, 17.05], [-2.611, -0.524, 17.055], [-0.276, 0.413, 17.053], [-3.691, 2.185, 19.116], [-1.35, 3.114, 19.123], [-3.328, 4.676, 19.138], [-4.048, -0.327, 19.131], [-6.026, 1.239, 19.118], [-1.723, 0.625, 19.138], [-4.422, -2.81, 19.117]]}, "structure_relaxed_in_r2scan": {"lattice_angstrom": [[-1.259, 6.541, 0.0], [-5.035, -4.361, 0.0], [1.349, 4.737, 36.033]], "species": ["Cu", "Cu", "Cu", "Cu", "Cu", "Cu", "Cu", "Cu", "Cu", "Cu", "Cu", "Cu", "Cu", "Cu", "N", "N", "N", "N", "N", "N", "N", "C", "C", "C", "C", "C", "C", "C", "C", "C", "C", "C", "C", "C", "C", "C", "C", "C", "C", "C", "C", "C", "C", "C", "C", "C", "C", "C", "C", "C", "C", "C", "C", "C", "C", "C", "C", "C", "C", "C", "C", "C", "C", "C", "C", "C", "C", "C", "C", "C", "C", "C", "C", "C", "C", "C", "C", "C", "C", "C", "C", "C", "C", "C", "C", "C", "C", "C", "C", "C", "C", "C", "C", "C", "C", "C", "C", "C", "C", "C", "C", "C", "C", "C", "C", "C", "C", "C", "C", "C", "C", "C", "C", "C", "C", "C", "C", "C", "C", "C", "C", "C", "C", "C", "C", "C", "C", "C", "C", "C", "C", "C", "C", "N", "N", "N", "N", "N", "N", "N", "Cu", "Cu", "Cu", "Cu", "Cu", "Cu", "Cu", "Cu", "Cu", "Cu", "Cu", "Cu", "Cu", "Cu", "Cu", "Cu", "Cu", "Cu", "Cu", "Cu", "Cu", "Cu", "Cu", "Cu", "Cu", "Cu", "Cu", "Cu", "Cu", "Cu", "Cu", "Cu", "Cu", "Cu", "Cu"], "cartesian_positions_angstrom": [[-0.885, 0.65, -14.231], [-5.678, -1.172, -14.268], [-2.933, 2.161, -14.25], [-3.256, -0.298, -14.22], [-3.636, -2.695, -14.229], [-2.545, 4.685, -14.223], [-5.213, 1.309, -14.208], [-2.486, -1.466, -12.133], [-3.746, 0.768, -12.133], [-1.243, 5.074, -12.126], [-5.03, 2.844, -12.099], [-2.408, 2.948, -12.106], [-4.916, -1.498, -12.092], [-1.266, 0.73, -11.906], [-2.515, 2.904, -8.463], [-1.257, 0.732, -8.461], [-5.04, -1.456, -8.457], [-2.515, -1.456, -8.465], [-1.259, 5.091, -8.464], [-3.777, 0.722, -8.46], [-5.034, 2.906, -8.464], [-5.032, -2.908, -7.964], [-2.519, 1.451, -7.966], [-1.26, 3.637, -7.965], [-3.777, -0.732, -7.965], [-1.258, -0.723, -7.966], [-5.034, 1.453, -7.966], [-3.775, 3.631, -7.966], [-1.259, 3.634, -6.419], [-5.036, -2.905, -6.42], [-2.518, 1.452, -6.421], [-3.777, -0.727, -6.419], [-3.776, 3.634, -6.419], [-1.258, -0.727, -6.419], [-5.035, 1.452, -6.42], [-1.26, 2.18, -5.908], [-3.776, -2.181, -5.909], [-5.035, -0.002, -5.908], [-2.516, 4.361, -5.908], [-2.518, -0.001, -5.909], [-3.776, 2.18, -5.908], [-5.034, -4.359, -5.912], [-5.035, -0.0, -4.366], [-1.26, 2.181, -4.366], [-1.258, 6.542, -4.368], [-3.776, -2.18, -4.366], [-2.516, 4.361, -4.366], [-2.518, -0.002, -4.367], [-3.775, 2.181, -4.365], [-5.036, -1.455, -3.854], [-1.257, 5.089, -3.853], [-3.776, 0.726, -3.853], [-5.034, 2.907, -3.853], [-1.259, 0.727, -3.854], [-2.517, 2.908, -3.852], [-2.516, -1.456, -3.853], [-5.036, -1.454, -2.313], [-1.259, 5.088, -2.313], [-3.777, 0.727, -2.313], [-5.036, 2.907, -2.313], [-1.259, 0.727, -2.313], [-2.518, 2.907, -2.313], [-2.518, -1.454, -2.313], [-3.777, -0.727, -1.799], [-5.036, 1.454, -1.799], [-2.518, 1.454, -1.799], [-3.777, 3.634, -1.799], [-5.036, -2.907, -1.799], [-1.259, 3.634, -1.799], [-1.259, -0.727, -1.799], [-3.777, -0.727, -0.257], [-5.036, 1.454, -0.257], [-2.518, 1.454, -0.257], [-3.777, 3.634, -0.257], [-5.036, -2.907, -0.257], [-1.259, 3.634, -0.257], [-1.259, -0.727, -0.257], [-2.518, 0.0, 0.257], [-3.777, 2.18, 0.257], [-1.259, 2.18, 0.257], [-2.518, 4.361, 0.257], [-3.777, -2.18, 0.257], [-5.036, 0.0, 0.257], [-1.259, 6.541, 0.257], [-2.518, 0.0, 1.799], [-3.777, 2.18, 1.799], [-1.259, 2.18, 1.799], [-2.518, 4.361, 1.799], [-3.777, -2.18, 1.799], [-5.036, 0.0, 1.799], [-1.259, 6.541, 1.799], [-1.259, 0.727, 2.313], [-2.518, 2.907, 2.313], [-5.036, -1.454, 2.313], [-1.259, 5.088, 2.313], [-2.518, -1.454, 2.313], [-3.777, 0.727, 2.313], [-5.036, 2.907, 2.313], [-1.259, 0.726, 3.852], [-2.518, 2.908, 3.85], [-5.036, -1.453, 3.851], [-1.261, 5.089, 3.851], [-2.52, -1.453, 3.852], [-3.777, 0.728, 3.851], [-5.035, 2.907, 3.85], [-2.518, 1.455, 4.365], [-3.777, -0.725, 4.366], [-5.036, 1.454, 4.364], [-1.259, 3.635, 4.364], [-1.26, -0.728, 4.367], [-5.034, -2.907, 4.364], [-3.776, 3.633, 4.364], [-5.038, 1.459, 5.904], [-3.776, -0.723, 5.907], [-1.259, 3.638, 5.905], [-3.778, 3.639, 5.904], [-2.518, 1.458, 5.906], [-5.036, -2.903, 5.904], [-1.262, -0.722, 5.907], [-3.778, 2.185, 6.417], [-2.518, 0.005, 6.42], [-1.259, 2.184, 6.417], [-5.035, 0.005, 6.417], [-2.518, 4.365, 6.416], [-6.297, 2.185, 6.417], [-3.777, -2.176, 6.418], [-3.778, 2.184, 7.959], [-1.262, 2.187, 7.959], [-5.033, 0.001, 7.959], [-2.516, 0.003, 7.961], [-5.033, -4.36, 7.96], [-2.519, 4.365, 7.958], [-3.777, -2.176, 7.959], [-5.036, 2.912, 8.46], [-3.774, 0.73, 8.458], [-2.52, 2.914, 8.455], [-1.255, 0.732, 8.464], [-5.037, -1.453, 8.458], [-1.258, 5.088, 8.462], [-2.519, -1.45, 8.462], [-1.217, 0.732, 11.3], [-1.342, 5.026, 11.378], [-2.6, -1.406, 11.386], [-3.778, 0.753, 11.464], [-5.041, 2.849, 11.47], [-2.552, 2.907, 11.504], [-5.048, -1.454, 11.509], [-3.677, 2.169, 13.551], [-3.995, -0.362, 13.55], [-1.307, 3.136, 13.568], [-4.405, -2.776, 13.559], [-3.235, 4.62, 13.566], [-5.965, 1.308, 13.574], [-1.732, 0.611, 13.567], [-5.463, -0.101, 15.599], [-3.14, 0.824, 15.612], [-5.108, 2.398, 15.622], [-0.794, 1.758, 15.602], [-2.764, 3.308, 15.617], [-3.482, -1.667, 15.605], [-1.149, -0.733, 15.604], [-4.591, 1.032, 17.677], [-2.255, 1.965, 17.67], [-4.228, 3.531, 17.676], [-4.948, -1.46, 17.66], [-1.891, 4.461, 17.666], [-2.614, -0.52, 17.67], [-0.28, 0.406, 17.668], [-3.71, 2.182, 19.742], [-1.37, 3.114, 19.728], [-3.343, 4.675, 19.748], [-4.064, -0.325, 19.748], [-6.046, 1.234, 19.742], [-1.742, 0.627, 19.744], [-4.443, -2.814, 19.72]]}}], "notes_on_the_results": {"notes": ["the relaxation of cell 3 stopped before it had settled, so those values aren't a fully relaxed interface's"]}, "run_times": ["structure search with the learned potential PET-MAD, 3 runs (100 to 175 atoms): 745 to 1,100 s each on 16 vCPUs (AMD EPYC, Intel Xeon).", "r²SCAN relaxation in our DFT code, 3 runs (100 to 175 atoms): 340 to 905 s each on 16 vCPUs (AMD EPYC, Intel Xeon).", "r²SCAN single point in our DFT code, 3 runs (100 to 175 atoms): 206 to 1,002 s each on 16 vCPUs (AMD EPYC, Intel Xeon)."]}